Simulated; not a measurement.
{"formula": "Sr3Ru2O7", "space_group": "I4/mmm", "property": "magnetocrystalline anisotropy and orbital moments", "method": {"name": "r²SCAN with spin–orbit coupling, by second variation with a local stand-in for r²SCAN's exchange–correlation kernel in the spins' response", "program": "dft", "known_error": "On 20 ferromagnetic metals in our tests, given their measured structures and orders, it had the measured easy direction for 15 and the anisotropy constant within a factor of two for 10, but another order can reverse its sign."}, "notes": ["These values belong to the calculated collinear order, which may well not be the real one, and another order would have others.", "The finest k-mesh has 2,304 points, with 95 empty bands and a smearing of 0.1 eV.", "An element's sites are numbered as they come in the structure.", "The remaining notes are on the crystal's structure and ground state.", "A real form can lie above another if it is made at high pressure or temperature. DFT can also misrank two forms, as r²SCAN puts rutile above anatase, and hcp Co above bcc.", "Without a U, r²SCAN can turn an insulating oxide or halide with moments into a metal.", "r²SCAN can give a metal moments that are too large, or that the real one lacks, and can choose the wrong order."], "caution": "The crystal's structure or ground state is in some doubt; see the notes after the results.", "structure": {"cell": {"a": 3.942, "c": 20.277}, "sites": [["Sr", "2a", 0, 0, 0], ["Sr", "4e", 0, 0, 0.1837], ["Ru", "4e", 0, 0, 0.4024], ["O", "2b", 0, 0, 0.5], ["O", "4e", 0, 0, 0.3043], ["O", "8g", 0, 0.5, 0.0964]], "relaxed_in": "r²SCAN", "starting_structure": "a calculated one from the Materials Project"}, "values": {"anisotropy_constant_MJ_per_m3": null}, "ground_state": {"method": "r²SCAN", "program": "dft", "energy_above_hull_meV_per_atom": 6, "magnetic_order": "ferromagnetic", "kind_of_order_is_decided_in_this_method": false}, "notes_on_the_results": {"notes": ["None of the figures below is given as a value, since it is an oxide or a halide that comes out as a metal, which is often false and then spoils the anisotropy.", "Spin–orbit coupling is added to the collinear state by second variation. In r²SCAN the spin moments within atomic spheres are Ru 1.14, O1 0.24, O2 0.07, O3 0.16 μB. The net spin moment gives μ₀M = 0.30 T.", "The spins come out lying in the plane at right angles to c. Along c they cost 0.76 meV per magnetic atom more, so K = −1.55 MJ/m³, to within about 0.20 from the k-points and their smearing.", "Orbital moments within atomic spheres, in second variation, with the spins along c and then along a, and positive where parallel to the atom's spin: Ru 0.014 and 0.020; O1 0.000 and 0.008; O2 0.001 and 0.003; O3 0.006 and 0.004 μB.", "The remaining notes are on the crystal's structure and ground state.", "The crystal lies 6 meV per atom above another structure of this formula, one from the Materials Project in space group Ccce.", "The magnetic order is undecided, since the lowest states are too close to rank with confidence.", "The ground state leaves out spin–orbit coupling, which is strong on Ru, and can change or remove the moments, and with them the order and any gap."]}, "run_times": {"this_property": ["r²SCAN single point with force-theorem magnetic anisotropy, 2 runs (12 atoms, 288 k-points, spin-polarised): 26 s and 42 s (2,304-point k-mesh for the non-self-consistent bands) on 16 vCPUs.", "pymatgen, Ewald sums of magnetic dipoles: 1 s on 4 vCPUs (AMD EPYC).", "Together these used 18 vCPU-minutes."]}}